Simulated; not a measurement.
{"formula": "Pb3Zn3WO6(PO4)2", "space_group": "P321", "property": "orbital make-up of the electronic states", "method": {"name": "r²SCAN, with Löwdin's projections of the states", "program": "our DFT code", "known_error": "In our tests on 61 crystals, our DFT code and VASP agreed within 0.05 eV on a centre and 1 point on a share nine times in ten, but another choice of orbitals often changes a share by 10 to 60% of itself, and typically moves a centre by 0.1 eV, or by 0.3 for an early metal's d and 0.7 for a metal's p."}, "notes": ["Our DFT code projects the states on free atoms' orbitals, made orthogonal by Löwdin's method, and our own script averages over energy, so counts and shares are approximate.", "A shell's centre is the mean energy of the middle 80% of its filled states, over all its element's atoms, and its marks are the means around their 10% and 90% points. Its count includes its share of the bonds, so a formally empty shell has one too.", "What a shell has below the lowest energy that is counted, as in the 2s bands of N, O and F, is left out, so its count can be short.", "In our tests against measurement (in arXiv:1505.05245 and arXiv:2007.11150), r²SCAN put the d states of Zn and Cd 1.6 to 3.2 eV too high.", "Energies are from the valence-band top, and states are counted down to −12 eV, or −17 for Pb 6s and Zn 3d. A shell may have gaps between its marks, so its centre is a mean and needn't be a level. Weight in a distant band can pull a mark far out, and the centre too.", "The shares of the highest filled and the lowest empty state are means over any states that are degenerate with them. Those within 0.3 eV can differ, since a flatter band nearby can outweigh that state.", "The rest of the states lies in shells that aren't named, such as most elements' outer s, or in no orbital, as between the atoms. Most metals' empty p shells aren't projected on, so their neighbours' counts and shares take in part of that weight.", "These states are calculated without spin–orbit coupling, which would split Pb 6p and W 5d.", "The remaining notes are on the crystal's structure and ground state.", "In a wide-gap oxide of Ti, V, Nb, Ta, Mo or W, the gap in r²SCAN is typically 0 to 15% below the measured edge of absorption, by our tests.", "With spin–orbit coupling a gap in r²SCAN is usually too narrow, so it needn't be nearer the real one than the gap without."], "structure": {"cell": {"a": 8.413, "c": 5.159}, "sites": [["Pb", "3e", 0.4042, 0, 0], ["Zn", "3f", 0.7481, 0, 0.5], ["W", "1a", 0, 0, 0], ["P", "2d", "1/3", "2/3", 0.5523], ["O", "2d", "1/3", "2/3", 0.2574], ["O", "6g", 0.0901, 0.2145, 0.2143], ["O", "6g", 0.1963, 0.7207, 0.6683]], "relaxed_in": "r²SCAN", "starting_structure": "a measured one from the Crystallography Open Database"}, "values": {"filled_shells": {"Pb 6s": {"electrons_per_atom": 1.9, "centre_eV": -4.93, "lower_mark_eV": -6.9, "upper_mark_eV": -0.3}, "Pb 6p": {"electrons_per_atom": 0.8, "centre_eV": -2.91, "lower_mark_eV": -5.5, "upper_mark_eV": -0.6}, "Zn 3d": {"electrons_per_atom": 9.9, "centre_eV": -4.0, "lower_mark_eV": -5.4, "upper_mark_eV": -1.8}, "W 5d": {"electrons_per_atom": 3.0, "centre_eV": -3.99, "lower_mark_eV": -6.0, "upper_mark_eV": -2.0}, "P 3p": {"electrons_per_atom": 1.0, "centre_eV": -5.12, "lower_mark_eV": -6.3, "upper_mark_eV": -2.8}, "O 2p": {"electrons_per_atom": 5.1, "centre_eV": -2.64, "lower_mark_eV": -6.0, "upper_mark_eV": -0.4}}, "shares_within_0.3_eV_of_the_valence_band_top_percent": {"O 2p": 78, "Pb 6s": 10, "Zn 3d": 7, "Pb 6p": 3, "the rest": 2}, "shares_within_0.3_eV_of_the_conduction_band_bottom_percent": {"W 5d": 57, "O 2p": 21, "Pb 6p": 9, "the rest": 12}, "shares_of_the_highest_filled_state_percent": {"O 2p": 74, "Pb 6s": 19, "Pb 6p": 3, "Zn 3d": 2, "the rest": 2}, "shares_of_the_lowest_empty_state_percent": {"W 5d": 58, "O 2p": 20, "the rest": 21}}, "ground_state": {"method": "r²SCAN", "program": "our DFT code", "energy_above_hull_meV_per_atom": 0, "magnetic_order": "none"}, "run_times": {"this_property": ["Our DFT code, r²SCAN single point with density of states (23 atoms, 80 k-points, 704-point k-mesh for the density of states): 47 s on 16 vCPUs (AMD EPYC)."]}}